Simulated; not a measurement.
{"formula": "HoOF", "space_group": "R-3m", "property": "band gap under pressure", "method": {"name": "r²SCAN, from cells of slightly less and more volume with the shape and atoms relaxed, at 0 K", "program": "our DFT code", "known_error": "In our tests of r²SCAN on nine mostly stiff crystals without moments, the gap's dE/d ln V was on average 1.0 eV from the measured one and its dE/dP 7 meV per GPa, though a soft crystal's error per GPa can be many times that; none of those tests used our PAW files with 4f in the core."}, "notes": ["With 4f held in the core, the band edges are those of the other electrons, and the real crystal may have a 4f level between them.", "The remaining notes are on the crystal's structure and ground state.", "Ho is calculated as trivalent, with its 4f electrons held in the core, so their moment and levels are left out. Its PAW file is pslibrary's, regenerated with an added f projector that was set by agreement with VASP.", "The gap in r²SCAN is usually too narrow, but the 4f levels that are left out, above all Pr's and Tb's, can really lie inside a wide gap, and make the real one narrower still."], "caution": "The crystal's structure or ground state is in some doubt; see the notes after the results.", "structure": {"cell": {"a": 3.765, "c": 18.729}, "sites": [["Ho", "6c", 0, 0, 0.2416], ["O", "6c", 0, 0, 0.1212], ["F", "6c", 0, 0, 0.3695]], "relaxed_in": "r²SCAN", "starting_structure": "a calculated one from the Materials Project"}, "values": {"gap_slope_with_pressure_meV_per_GPa": 11.0, "gap_slope_with_log_volume_eV": -1.72, "least_direct_gap_slope_with_log_volume_eV": -1.72, "hydrostatic_bulk_modulus_GPa": 157}, "ground_state": {"method": "r²SCAN", "program": "our DFT code", "energy_above_hull_meV_per_atom": 0, "band_gap_eV": 5.64, "magnetic_order_without_4f_moments": "none"}, "notes_on_the_results": {"notes": ["With 2% less and more volume (steps of 0.02 in ln V), and the shape and atoms relaxed, the pressure changes by +3.29 and −2.98 GPa, which is a bulk modulus of 157 GPa. Each 1% of volume changes a by 0.30% and c by 0.40%.", "The r²SCAN gap changes by +34 meV when squeezed and by −35 meV when stretched, so dE/d ln V is −1.72 eV and dE/dP is 11.0 meV per GPa.", "The gap stays direct, so the least direct gap has nearly the same slope.", "The remaining notes are on the crystal's structure and ground state.", "Only estimates put some other structures of this formula higher, so one may still be lower. They rest on stored DFT results in VASP's r²SCAN, shifted by a fit to the scale of our DFT code's r²SCAN. Only the shift depends on structures that a learned potential relaxed."]}, "run_times": {"this_property": ["Our DFT code, r²SCAN relaxation in a fixed cell, 5 runs (6 atoms, 500 k-points): from 8 s (2 steps) to 15 s (4 steps) on 4 vCPUs (AMD EPYC), summing to 59 s.", "Our DFT code, r²SCAN single point with band energies, 3 runs (6 atoms, 108 k-points, bands at 39 k-points): 5 to 6 s each on 4 vCPUs (AMD EPYC), summing to 17 s.", "Together these used 5.1 vCPU-minutes."]}}